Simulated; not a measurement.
{"formula": "Rb2NaYbBr6", "space_group": "Fm-3m", "property": "magnetic ground state among collinear orders", "method": {"name": "r²SCAN+rVV10", "program": "dft", "known_error": "On compounds of Ce, Yb and the actinides in our tests, it told rightly whether a magnet has a net moment or is an antiferromagnet in 29 of 41, and gave moments to 30 of 43 that have no magnetic order. Its competing phases and elements may have used any of our builds. Put on one zero, their energies agreed within 0.13 meV per atom in nine of ten, but about one magnetic run in fifty ended in another state."}, "notes": ["The moments are spins alone, and a site's is that within a sphere whose radius is about 0.4 of its atom's shortest bond.", "The values with spin–orbit coupling rest on a further run, with no atom moved and the spins started along c. All the others leave it out.", "r²SCAN binds trivalent Yb too weakly, by about 0.6 eV for each Yb atom beyond its usual error, and divalent YbCl₂ by 0.4, in our tests against measurement. It also puts Yb's filled 4f levels too high, which narrows the gap of a compound of divalent Yb or closes it.", "Beside the open 4f shell of trivalent Ce, Eu or Yb, the gap in r²SCAN+rVV10 usually opens at the 4f levels, and was 4 to 8 times too narrow in our tests on five oxides."], "caution": "Some of these results are doubtful; see the notes after them.", "structure": {"cell": {"a": 11.064}, "sites": [["Rb", "8c", 0.25, 0.25, 0.25], ["Na", "4a", 0, 0, 0], ["Yb", "4b", 0.5, 0.5, 0.5], ["Br", "24e", 0.2537, 0, 0]], "relaxed_in": "r²SCAN+rVV10", "starting_structure": "a guess, made by putting other elements into another crystal's structure, and relaxing or resizing it with learned potentials"}, "values": {"magnetic_order": "antiferromagnetic", "kind_of_order_is_decided_in_this_method": true, "net_moment_μB_per_formula_unit": 0.0, "site_moments_μB": {"Yb": [0.82, -0.82]}, "with_spin_orbit": {"sizes_of_spin_moments_μB": {"Yb": 0.75}}, "without_it_on_the_same_k_points": {"sizes_of_spin_moments_μB": {"Yb": 0.82}}, "list_of_orders_from_another_structure_or_filling": [{"order": "the ground state's order (spins opposed in all of the Yb–Yb pairs at 7.78 Å)", "energy_meV_per_magnetic_atom": -2.1}, {"order": "spins opposed in 1/3 of the Yb–Yb pairs at 7.78 Å", "energy_meV_per_magnetic_atom": -0.8}, {"order": "parallel spins", "energy_meV_per_magnetic_atom": 0}]}, "ground_state": {"method": "r²SCAN+rVV10", "program": "dft", "energy_above_hull_meV_per_atom": 14}, "notes_on_the_results": {"notes": ["By their coarse meshes of k-points, the list's energies can be several meV off.", "The runs in the list of orders had another structure, spin state or filling of the orbitals than the ground state, so their energies don't measure the coupling of its spins.", "Spins are opposed in half of the Yb–Yb pairs at 7.82 Å and in all at 11.06 Å. The spins form alternating (111) layers, 6.4 Å apart. With its spins parallel, the net moment is 1.00 μB per formula unit, which counts the spin outside the spheres too.", "This is the lowest state found from 11 collinear starts. The list's distances and energies, per Yb, are from rougher runs with fewer k-points, on one structure close to the final one. With the two compared states relaxed and with the full k-points, this state lies 2.0 meV per Yb below parallel spins.", "Parallel spins gain 285 meV per Yb on leaving the crystal's symmetry, under which the electrons share a degenerate level's orbitals equally. That comes from filling some of those orbitals rather than others, together with the distortion, and mostly from the filling if the atoms hardly move. The comparison of the orders allows for it.", "Spin–orbit coupling, which the search of orders leaves out, splits an f shell's levels by itself, so the real crystal may gain nothing by distorting.", "A distortion to a lower symmetry strains the crystal by up to 1.1% and shifts atoms by up to 0.01 Å, which is averaged out in the structure that is given."]}}